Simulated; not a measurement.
{"formula": "V3WSe8", "space_group": "Cm", "property": "electronic permittivity and Born charges", "method": {"name": "HSE06 perturbation theory, with the ions held, on the structure from r²SCAN+rVV10, in its magnetic order", "program": "dft", "known_error": "In our tests of HSE06 on 15 magnetic insulators, beside four in which it gave no value or didn't finish, the electronic permittivity was typically 6% from the measured one, and no crystal's mean error was much over 10%, except in two compounds of Eu, whose values were 20 and 51% too high, but no tested crystal was made of layers or chains or had a moment on a 4d or 5d metal."}, "notes": ["The structure's stability wasn't tested in HSE06.", "The values leave out spin–orbit coupling.", "The remaining notes are on the crystal's structure and ground state.", "r²SCAN+rVV10 can choose the wrong magnetic order, or give one to a crystal that really has none."], "caution": "Some of these results are doubtful; see the notes after them.", "values": {"electronic_permittivity": null, "refractive_index": null, "principal_refractive_indices": null, "birefringence": null, "reflectance_below_the_gap": null, "electronic_polarisability_Å3_per_formula_unit": null, "electronic_permittivity_tensor": null, "born_charges_e": null}, "structure": {"cell": {"a": 12.991, "b": 3.32, "c": 11.542, "beta": 98.62}, "sites": [["V", "2a", 0, 0, 0], ["V", "2a", 0.0006, 0, 0.5057], ["V", "2a", 0.5, 0, 0.2512], ["W", "2a", 0.5004, 0, 0.7443], ["Se", "2a", 0.1225, 0, 0.3556], ["Se", "2a", 0.1263, 0, 0.8549], ["Se", "2a", 0.3736, 0, 0.5577], ["Se", "2a", 0.3769, 0, 0.0639], ["Se", "2a", 0.6234, 0, 0.1054], ["Se", "2a", 0.6279, 0, 0.601], ["Se", "2a", 0.8743, 0, 0.8119], ["Se", "2a", 0.878, 0, 0.3147]], "relaxed_in": "r²SCAN+rVV10", "starting_structure": "a guess, made by putting other elements into another crystal's structure, and relaxing or resizing it with learned potentials"}, "ground_state": {"method": "r²SCAN+rVV10", "program": "dft", "energy_above_hull_meV_per_atom": 21, "magnetic_order": "antiferromagnetic"}, "notes_on_the_results": {"notes": ["The numbers that follow are only as calculated, and are too unsure to count as results. The response to a field didn't converge with the k-points of our usual mesh, and a run on a finer one gave no result.", "Electronic permittivity ε∞, with the ions held: 20.71 along b, and from 7.09 to 22.25 in the plane of a and c, with a mean of 16.69. Well below the gap and above the vibrations, the mean gives a refractive index of 4.085, and the birefringence is 2.055. Light that passes straight through the layers has indices of 4.551 and 4.717, which differ by 0.166.", "Born charges in e, as means over directions, with their range over an element's sites: V −0.96 to −0.02, W +0.26, Se −0.14 to +0.38.", "Where the gap without exact exchange is narrow or closed, as it is here, HSE06's electronic permittivity can be far off.", "The remaining notes are on the crystal's structure and ground state.", "Calculated moments can open a gap as narrow as this crystal's in one that is really a metal, as r²SCAN's do in TaSe₂, though a real gap may also be wider."]}, "run_times": {"this_property": ["HSE06 single point (24 atoms, 20 k-points, spin-polarised): 91 s on 16 vCPUs (AMD EPYC).", "HSE06 DFPT permittivity and Born charges with their ground state (24 atoms, 20 k-points, spin-polarised): 5.0 h on 32 vCPUs (Intel Xeon).", "PBEsol+U single point, 7 runs (24 atoms, spin-polarised): from 19 s to 74 s (both of those: 40 k-points) on 16 vCPUs (Intel Xeon), summing to 4.9 min.", "PBEsol+U single point, 6 runs (24 atoms, 20 k-points, spin-polarised, light settings): 35 to 91 s each on 4 vCPUs (Intel Xeon), summing to 6.8 min.", "PBEsol+U search for the lowest filling of the orbitals (24 atoms, 10 k-points, spin-polarised, light settings): 94 s on 16 vCPUs (AMD EPYC).", "PBEsol+U search for the lowest filling of the orbitals (24 atoms, 10 k-points, spin-polarised, light settings): 75 s on 4 vCPUs (Intel Xeon).", "PBEsol+U single point with band energies, 3 runs (24 atoms, 96 k-points, spin-polarised): from 1.8 min (bands at 30 k-points) to 4.0 min (bands at 98 k-points) on 16 vCPUs (Intel Xeon), summing to 9.6 min.", "HSE06 DFPT permittivity and Born charges with their ground state, unfinished (24 atoms, 96 k-points, spin-polarised): 19 h on 32 vCPUs (Intel Xeon).", "Together these used 761 vCPU-hours."]}}